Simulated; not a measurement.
{"formula": "BaAg2As2", "space_group": "I4/mmm", "property": "phonon spectrum", "method": {"name": "harmonic phonons by finite displacements in r²SCAN", "program": "Our DFT code for the forces and phonopy 4.13 for the interpolation, with our own scripts for the force constants and sums", "known_error": "In our tests of r²SCAN, 11 of 136 crystals with a measured structure had an imaginary mode, and in 7 crystals whose lowest mode was at 20i to 73i cm⁻¹, VASP's lay within 9 cm⁻¹ of it."}, "notes": ["The force constants are from frozen waves at 10 distinct wavevectors, on a superlattice that is at least 12 Å across. The softest waves were calculated again with more k-points.", "The electrons are smeared by 0.15 eV, which weakens any anomaly that comes from the Fermi surface.", "The zone's boundary is listed only where a wave doubles the cell.", "In a metal an imaginary mode can depend on the functional: in our test on a compound without moments, one of about 70i cm⁻¹ in r²SCAN was a real 75 in PBEsol.", "The k-points can move a metal's low modes far: in our tests a denser mesh raised one by half in one metal, and made a large imaginary one real in another.", "The dispersion's lines are in the reciprocal axes of the conventional cell, and run from Γ up to the wave that doubles the primitive cell. A point with * is interpolated, which is least sure for the lowest branches, and can make a real mode imaginary.", "A negative frequency is an imaginary one.", "Wavevectors q are in the reciprocal axes of the conventional cell."], "caution": "Some of these results are doubtful; see the notes after them.", "values": {"has_imaginary_modes": true, "most_imaginary_frequency_cm-1": -31, "most_imaginary_at": "Γ", "highest_frequency_cm-1": 181, "optical_frequencies_at_gamma_cm-1": [-31, -31, 74, 75, 75, 82, 113, 115, 115, 137, 137, 181], "frequencies_at_zone_boundary_cm-1": {"q = (1/2, 0, 1/2)": [-14, 41, 48, 57, 64, 65, 79, 89, 105, 114, 126, 130, 147, 152, 164], "q = (0, 0, 1)": [13, 13, 35, 43, 43, 70, 70, 75, 86, 105, 122, 136, 136, 138, 138], "q = (1/2, 1/2, 0)": [37, 50, 51, 72, 72, 83, 84, 85, 86, 121, 138, 144, 149, 155, 160]}, "dispersion_cm-1": {"(ζ, 0, 0)": {"ζ = 0": [-31, -31, 0, 0, 0, 74, 75, 75, 82, 113, 115, 115, 137, 137, 181], "ζ = 1/4*": [-28, 26, 30, 38, 61, 66, 81, 85, 86, 109, 120, 127, 133, 148, 173], "ζ = 1/2": [-21, 35, 50, 52, 60, 74, 80, 87, 103, 117, 123, 126, 136, 152, 158], "ζ = 3/4*": [28, 33, 36, 45, 56, 70, 73, 91, 96, 115, 120, 127, 137, 144, 146], "ζ = 1": [13, 13, 35, 43, 43, 70, 70, 75, 86, 105, 122, 136, 136, 138, 138]}, "(ζ, ζ, 0)": {"ζ = 0": [-31, -31, 0, 0, 0, 74, 75, 75, 82, 113, 115, 115, 137, 137, 181], "ζ = 1/8*": [-19, 13, 25, 29, 41, 69, 79, 80, 83, 110, 119, 123, 138, 142, 176], "ζ = 1/4": [17, 45, 50, 50, 61, 67, 84, 87, 87, 108, 129, 137, 140, 150, 168], "ζ = 3/8*": [28, 53, 53, 65, 67, 76, 85, 86, 90, 116, 139, 140, 146, 154, 162], "ζ = 1/2": [37, 50, 51, 72, 72, 83, 84, 85, 86, 121, 138, 144, 149, 155, 160]}, "(0, 0, ζ)": {"ζ = 0": [-31, -31, 0, 0, 0, 74, 75, 75, 82, 113, 115, 115, 137, 137, 181], "ζ = 1/4*": [-25, -25, 16, 16, 26, 74, 76, 76, 85, 112, 119, 119, 140, 140, 173], "ζ = 1/2": [-7, -7, 29, 29, 46, 75, 75, 75, 87, 110, 126, 126, 143, 143, 151], "ζ = 3/4*": [13, 13, 38, 38, 49, 72, 72, 75, 84, 109, 128, 132, 132, 142, 142], "ζ = 1": [13, 13, 35, 43, 43, 70, 70, 75, 86, 105, 122, 136, 136, 138, 138]}}, "density_of_states": {"bin_width_cm-1": 10, "percent_of_modes": [0, 1, 3, 7, 6, 8, 9, 7, 11, 4, 3, 6, 5, 10, 9, 6, 3, 1, 0], "percent_imaginary": 1.4}, "mean_frequency_cm-1": null, "zero_point_energy_meV_per_atom": null, "vibrational_entropy_J_per_K_mol_atoms": null, "isochoric_heat_capacity_J_per_K_mol_atoms": null}, "structure": {"cell": {"a": 4.574, "c": 11.255}, "sites": [["Ba", "2a", 0, 0, 0], ["Ag", "4d", 0, 0.5, 0.25], ["As", "4e", 0, 0, 0.3844]], "relaxed_in": "r²SCAN", "starting_structure": "a measured one from the Crystallography Open Database"}, "ground_state": {"method": "r²SCAN", "program": "our DFT code", "energy_above_hull_meV_per_atom": 17, "magnetic_order": "none"}, "notes_on_the_results": {"notes": ["There are imaginary modes at 4 of the 10 wavevectors that were calculated. The lowest calculated mode is 31i cm⁻¹ at Γ. It has 60% of its kinetic energy on Ag and 40% on As, and moves the atoms mostly perpendicular to c. So the crystal, as calculated, would distort at 0 K, unless zero-point motion prevents it. Heat can make such a structure stable, which harmonic phonons can't show.", "The sums over the modes don't count as values, since they need every mode to be real. With every imaginary mode, which is 1.4% of all, taken as a real one of the same size, the sums over the zone give a mean frequency of 92 cm⁻¹, a zero-point energy of 17.2 meV per atom, and at 298 K an entropy of 48.9 and a heat capacity of 24.5 J/(K·mol of atoms)."]}, "run_times": {"this_property": ["Our DFT code, r²SCAN single point, 2 runs (5 atoms): 16 s (1,024 k-points) and 24 s (2,048 k-points) on 4 vCPUs (AMD EPYC).", "Our DFT code, r²SCAN single point, 54 runs: from 24 s (10 atoms, 512 k-points) to 3.3 min (20 atoms, 512 k-points) on 16 vCPUs, summing to 64 min.", "phonopy, phonon spectrum and thermal properties from given force constants (5 atoms): 2 s on 4 vCPUs (AMD EPYC).", "phonopy, phonon density of states from given force constants (5 atoms): 2 s on 4 vCPUs (AMD EPYC).", "phonopy, phonon dispersion from given force constants (5 atoms): 1 s on 4 vCPUs (AMD EPYC).", "Together these used 17 vCPU-hours."]}}